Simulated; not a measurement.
{"formula": "RhSb", "space_group": "Pnma", "property": "surface energy and work function", "of": {"face": "(0 1 1)", "termination": "Sb, with Rh at 0.95 Å beneath it as cut"}, "method": {"name": "r²SCAN on a slab", "program": "dft", "known_error": "In our r²SCAN tests, work functions were 0.2 eV too low on average and up to 0.7 (37 faces of 16 crystals), and five elements' mean surface energies within 21% of measurement; compounds' are untested."}, "notes": ["The surface stress is rough: in our test on one face of a metal, it went from 0.8 to 1.9 N/m with the mesh and the thickness.", "The cut breaks 17.8 Rh–Sb (2.67 to 2.72 Å) and 4.5 Rh–Rh (3.17 Å) bonds per nm², for the two new faces together.", "The slab is bare and stoichiometric. A learned potential (PET-OMat) chose its cut and starting positions, from which r²SCAN relaxed it. A reconstruction may have been missed, and no other thickness was tried.", "The values leave out spin–orbit coupling."], "structure": {"cell": {"a": 6.005, "b": 3.876, "c": 6.403}, "sites": [["Rh", "4c", 0.0051, 0.25, 0.1961], ["Sb", "4c", 0.1978, 0.25, 0.5901]], "relaxed_in": "r²SCAN", "starting_structure": "a measured one from the Crystallography Open Database", "slab": {"atoms": 32, "thickness_A": 13.3, "surface_cell": {"a": 6.0, "b": 7.48, "gamma": 90.0}}}, "values": {"surface_energy_J_per_m2": 0.86, "work_function_eV": 4.66, "tensile_surface_stress_averaged_over_directions_N_per_m": 1.5, "outer_atoms_move_out_from_slab_middle_A": {"Sb": -0.02}}, "ground_state": {"method": "r²SCAN", "program": "dft", "energy_above_hull_meV_per_atom": 0, "magnetic_order": "none"}, "run_times": {"this_property": ["The learned potential PET-OMat, screening and relaxations of candidate slabs, 3 runs (at most 112 atoms): from 27 s (1 face) to 1.9 min (13 faces) on 16 vCPUs (AMD EPYC), summing to 2.8 min.", "r²SCAN relaxation in a fixed cell, 3 runs (cell with vacuum): from 1.7 min (16 atoms, 60 k-points, 4 steps) to 5.2 min (24 atoms, 50 k-points, 5 steps) on 16 vCPUs, summing to 10 min.", "r²SCAN single point, 6 runs: from 20 s (8 atoms, 1,386 k-points) to 91 s (24 atoms, 98 k-points, cell with vacuum) on 16 vCPUs, summing to 5.0 min.", "Together these used 4.9 vCPU-hours.", "These runs were for 3 cuts of its faces together."]}}